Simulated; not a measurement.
{"formula": "Ta0.5Au0.5", "space_group": "Im-3m", "property": "random alloy", "of": {"alloy": "Ta1-xAux", "x": 0.5}, "method": {"name": "r²SCAN on a special quasirandom cell of 60 atoms, at 0 K and without the entropy of mixing", "program": "The DFT code, and icet 4.0 for the arrangement", "known_error": "In our tests on six alloys of two metals, the mixing energy missed the measured or fitted one by 17 meV per atom on average, and by 48 in Cu–Au."}, "notes": ["Neither end member was found to have moments, and the cell was calculated without spin.", "The distances are means over each shared site's 8 nearest atoms in the structure that is given, and leave out any bond that the cell has formed since.", "The formation energy is relative to bcc Ta and fcc Au."], "caution": "Some of these results are doubtful; see the notes after them.", "values": {"mixing_energy_meV_per_atom": 1.5, "interaction_parameter_eV_per_shared_site": 0.006, "formation_energy_eV_per_atom": 0.011, "density_g_per_cm3": 17.85, "volume_Å3_per_atom": 17.58, "volume_above_vegards_law_percent": 5.8, "mean_lengths_of_the_given_structures_bonds_Å": {"Ta–Ta": 2.91, "Ta–Au": 2.9, "Au–Au": 2.93}}, "structure": {"cell": {"a": 3.354}, "sites": [[{"Ta": 0.5, "Au": 0.5}, "2a", 0, 0, 0]], "relaxed_in": "r²SCAN", "starting_structure": "one between the relaxed Ta and Au, both begun in the structure of Ta, which is a measured one from the Crystallography Open Database"}, "ground_state": {"method": "r²SCAN", "program": "dft", "energy_above_hull_meV_per_atom": 155}, "notes_on_the_results": {"notes": ["The cell didn't keep the structure that is given, since it was strained by 19%, so its values are those of a distorted form.", "Among measured and predicted phases the hull is of Ta3Au2 (I4/mmm) and TaAu4 (I4/mmm), and lies 154 meV per atom below the end members in this structure, from which the mixing energy is taken.", "The mixing energy takes the end members on their usual meshes, and would be 1.9 meV per atom with them on the cell's own k-points. In our tests on small cells of metals, the k-points left errors of up to 4 meV per atom in the mixing energy.", "The structure is the supercell's average, in Ta's symmetry, and the atoms lie up to 0.22 Å from its sites. A learned potential took the relaxation's first steps, and DFT finished it.", "Another structure of this formula, one from Alexandria in space group Cmme, lies 120 meV per atom below the crystal. That structure has a formation energy of −0.110 eV per atom and 17.6 Å³ per atom, and is listed with 4 atoms in its primitive cell. On its own mesh of k-points, that structure's gap is zero in r²SCAN."]}, "run_times": {"this_property": ["r²SCAN single point, 13 runs: from 1 s (1 atom, 15×15×15 k-mesh, light settings) to 18 s (1 atom, 5,760 k-points) on 4 vCPUs, summing to 63 s.", "r²SCAN single point (60 atoms, 96 k-points): 14 min on 16 vCPUs (AMD EPYC).", "r²SCAN relaxation, 6 runs (1 atom): from 3 s (13×13×13 k-mesh, 4 steps) to 15 s (23×23×23 k-mesh, 5 steps) on 4 vCPUs, summing to 46 s.", "r²SCAN relaxation (60 atoms, 48 k-points, 6 steps): 48 min on 16 vCPUs (AMD EPYC).", "r²SCAN single point with band energies, 2 runs (1 atom, 14×14×14 k-mesh, bands at 376 k-points): 2 s each on 4 vCPUs.", "r²SCAN single point with density of states (1 atom, 20×20×20 k-mesh): 2 s on 4 vCPUs (Intel Xeon).", "r²SCAN+SOC single point with density of states (1 atom, 20×20×20 k-mesh): 8 s on 4 vCPUs (Intel Xeon).", "The learned potential PET-MAD, first guess at the structure, which DFT may not use (1 atom): 11 s on 4 vCPUs (AMD EPYC).", "The learned potential PET-MAD, relaxations of the shaken end members, with the choice of their supercell (60 atoms): 42 s on 4 vCPUs (AMD EPYC).", "icet and the learned potential PET-MAD, search for a special quasirandom structure, and its relaxation to start DFT from (60 atoms): 85 s on 4 vCPUs (AMD EPYC).", "r²SCAN relaxation, unconverged (60 atoms, 48 k-points, 6 steps): 58 min on 16 vCPUs (AMD EPYC).", "Together these used 32 vCPU-hours.", "Of these, the runs added for a random alloy's supercell used 32 vCPU-hours.", "Its runs, timed or not, include those on its pure end members."]}}